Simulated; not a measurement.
{"formula": "Y2GeO5", "space_group": "C2/c", "property": "lattice thermal conductivity", "of": {"temperature_K": 300}, "method": {"name": "the phonons' Boltzmann equation with three-phonon, four-phonon and isotope scattering, and wave-like tunnelling between branches, on forces from r²SCAN", "program": "The DFT code, phono3py 4.13 and FourPhonon 1.3, with our own scripts for the force constants", "known_error": "In our test of r²SCAN near 300 K on 44 crystals that are bonded in three dimensions, it lay typically 13% above single crystals' measured values and 50% above polycrystals', and one in ten was off by a factor of 2."}, "notes": ["The conductivity is a mean over directions, for the perfect lattice as it is at 0 K, whether or not that survives to this temperature.", "The force constants were fitted to the forces in 70 randomly displaced supercells, with Born charges found by perturbation theory with r²SCAN.", "The strongest bonds set the cubic forces' share, which says little of a loosely held atom.", "The carriers' medians are weighted by the heat that each mode carries, and that of the free path needn't be the product of the other two. These medians follow whichever modes still carry the heat, so more scattering can raise them.", "Branches are counted from the lowest at each wavevector.", "The phonons' mesh has 210 wavevectors, and a listed mode's share of the heat is that of all its equivalent wavevectors together. The modes nearest Γ also stand for the longer waves that the mesh misses, so their shares, and those of the lowest frequencies, depend on the mesh.", "Tunnelling between branches is in the conductivity, and is left out of the shares of the heat and of the medians.", "The grains' walls are taken to scatter every phonon. The values by axis within one grain have the bulk crystal's tunnelling.", "An element's sites are numbered in the order in which the structure lists them.", "Wavevectors q are in the reciprocal axes of the conventional cell.", "The remaining notes are on the crystal's structure and ground state.", "The gap in r²SCAN is typically 20 to 30% too narrow, by our tests."], "values": {"conductivity_W_per_m_K": 3.2, "conductivity_by_axis_W_per_m_K": {"a": 3.3, "b": 3.4, "c": 3.0}, "isotopically_pure_conductivity_W_per_m_K": 3.2, "conductivity_in_100_nm_grains_W_per_m_K": 2.5, "conductivity_by_axis_within_one_100_nm_grain_W_per_m_K": {"a": 2.4, "b": 2.7, "c": 2.3}, "frequency_below_which_heat_is_carried_in_100_nm_grains_cm-1": {"50%": 67, "90%": 229}, "percent_of_heat_by_the_lowest_three_branches_in_100_nm_grains": 57, "lattice_thermal_diffusivity_mm2_per_s": 1.4, "isochoric_heat_capacity_MJ_per_m3_K": 2.25, "heat_carriers": {"median_free_path_nm": 22, "median_speed_km_per_s": 2.8, "median_lifetime_ps": 6.9, "percent_of_heat_capacity_that_carries_half_the_heat": 0.79}, "frequency_below_which_heat_is_carried_cm-1": {"50%": 55, "90%": 178}, "percent_of_heat_by_frequency_cm-1": {"0 to 50": 44, "50 to 100": 34, "100 to 150": 9, "150 to 200": 4, "200 to 250": 2, "250 to 300": 1, "300 to 350": 1, "over 350": 4}, "percent_of_heat_by_branch": {"1": 27, "2": 30, "3": 11, "4": 4, "5": 3, "6": 2, "7 to 96": 23}, "modes_that_carry_the_most_heat": [{"branch": 2, "at": "q = (0, 0, 1/5)", "equivalent_wavevectors": 2, "frequency_cm-1": 27, "speed_km_per_s": 4.2, "lifetime_ps": 39, "percent_of_heat": 4.1}, {"branch": 1, "at": "q = (1/3, 0, 0)", "equivalent_wavevectors": 2, "frequency_cm-1": 30, "speed_km_per_s": 3.3, "lifetime_ps": 51, "percent_of_heat": 3.5}, {"branch": 2, "at": "q = (1/3, 0, −1/5)", "equivalent_wavevectors": 2, "frequency_cm-1": 25, "speed_km_per_s": 3.3, "lifetime_ps": 49, "percent_of_heat": 3.3}, {"branch": 1, "at": "q = (0, 1/7, 1/5)", "equivalent_wavevectors": 4, "frequency_cm-1": 33, "speed_km_per_s": 3.7, "lifetime_ps": 24, "percent_of_heat": 3.2}, {"branch": 2, "at": "q = (0, 1/7, 0)", "equivalent_wavevectors": 2, "frequency_cm-1": 25, "speed_km_per_s": 3.5, "lifetime_ps": 46, "percent_of_heat": 3.1}, {"branch": 2, "at": "q = (1/3, 1/7, −1/5)", "equivalent_wavevectors": 4, "frequency_cm-1": 38, "speed_km_per_s": 3.4, "lifetime_ps": 21, "percent_of_heat": 2.4}, {"branch": 2, "at": "q = (1/3, 1/7, 0)", "equivalent_wavevectors": 4, "frequency_cm-1": 42, "speed_km_per_s": 3.5, "lifetime_ps": 15, "percent_of_heat": 1.9}, {"branch": 1, "at": "q = (1/3, 1/7, 0)", "equivalent_wavevectors": 4, "frequency_cm-1": 35, "speed_km_per_s": 3.4, "lifetime_ps": 16, "percent_of_heat": 1.8}], "heat_capacity_weighted_anharmonic_linewidth_percent_of_frequency": 2.2, "cubic_forces_at_classical_thermal_displacements_percent_of_harmonic": 15, "four_phonon_percent_of_heat_carrying_phonons_scattering": 8, "tunnelling_percent_of_conductivity": 17}, "structure": {"cell": {"a": 14.874, "b": 6.837, "c": 10.466, "beta": 121.89}, "sites": [["Y", "8f", 0.0351, 0.2422, 0.4648], ["Y", "8f", 0.1376, 0.1281, 0.837], ["Ge", "8f", 0.1847, 0.4056, 0.3086], ["O", "8f", 0.0168, 0.0973, 0.8973], ["O", "8f", 0.0841, 0.4958, 0.1344], ["O", "8f", 0.1167, 0.2028, 0.3232], ["O", "8f", 0.1965, 0.1541, 0.6757], ["O", "8f", 0.2042, 0.4259, 0.9461]], "relaxed_in": "r²SCAN", "starting_structure": "a measured one from the Crystallography Open Database"}, "ground_state": {"method": "r²SCAN", "program": "dft", "energy_above_hull_meV_per_atom": 0, "magnetic_order": "none"}, "notes_on_the_results": {"notes": ["The conductivity would be 7% higher without four-phonon scattering, and unchanged in the relaxation-time approximation.", "Our own correction for the longest sound waves, which phono3py's mesh samples poorly, gives 13% of the conductivity.", "Tunnelling isn't calculated again for the mean values without four-phonon scattering, with one isotope of each element and in grains, but is held at 0.54 W/(m K).", "By the fitted force constants, the lowest optical mode at Γ is 62 cm⁻¹, with 58% of its kinetic energy on Y (47% on Y2 and 10% on Y1), 28% on O (17% on O5) and 14% on Ge; and the lowest mode of the waves that double the cell, at q = (1, 0, 1/2), is 44 cm⁻¹, with 56% of its kinetic energy on Y (38% on Y2 and 18% on Y1), 26% on O and 18% on Ge.", "A separate calculation of its harmonic spectrum, by frozen waves, found no imaginary mode at its own wavevectors."]}, "run_times": {"this_property": ["Drawing of randomly displaced supercells: 4 s on 4 vCPUs (AMD EPYC).", "r²SCAN single point, 74 runs: from 10 s (96 atoms, 2 k-points) to 57 s (160 atoms, 6 k-points) on 16 vCPUs (AMD EPYC), summing to 25 min.", "r²SCAN DFPT permittivity and Born charges with their ground state (32 atoms, 24 k-points, further k-points of its own for the field's response): 35 s on 16 vCPUs (AMD EPYC).", "phono3py and FourPhonon, phonon Boltzmann transport with three-phonon scattering and randomly sampled four-phonon processes, after a fit of force constants to given forces (32 atoms, 210 three-phonon q-points): 15 min on 16 vCPUs (AMD EPYC).", "Together these used 11 vCPU-hours."]}}